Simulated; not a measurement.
{"formula": "DyIr2Si2", "space_group": "P4/nmm", "property": "Mössbauer parameters", "of": {"nucleus": "193Ir"}, "method": {"name": "r²SCAN", "program": "our DFT code", "known_error": "These runs use's own PAW data, which differ from the ground state's."}, "notes": ["Spin–orbit coupling is left out, which can move the gradients at and beside Ir. In our tests it moved some heavy elements' by next to nothing, and Bi's in Bi₂Se₃ by over half.", "The remaining notes are on the crystal's structure and ground state.", "A real form can lie above another if it is made at high pressure or temperature. DFT can also misrank two forms, as r²SCAN puts rutile above anatase, and hcp Co above bcc.", "Dy is calculated as trivalent, with its 4f electrons held in the core, so their moment and levels are left out. Its PAW file is pslibrary's, regenerated with an added f projector that was set by agreement with VASP.", "The ground state's values with spin–orbit coupling are our DFT code's without it, plus the changes that VASP finds in r²SCAN, since our DFT code can't add it with our PAW files that hold 4f electrons in the core."], "caution": "Some of these results are doubtful; see the notes after them.", "structure": {"origin_choice": 2, "cell": {"a": 4.105, "c": 9.796}, "sites": [["Dy", "2c", 0.25, 0.25, 0.2541], ["Ir", "2a", 0.75, 0.25, 0], ["Ir", "2c", 0.25, 0.25, 0.629], ["Si", "2b", 0.75, 0.25, 0.5], ["Si", "2c", 0.25, 0.25, 0.8694]], "relaxed_in": "r²SCAN", "starting_structure": "a calculated one from the Materials Project"}, "values": {"sites": {"Ir1": {"isomer_shift_mm_per_s": 0.03, "quadrupole_splitting_mm_per_s": 1.95, "Vzz_1e21_V_per_m2": 12.6, "asymmetry": 0, "Vzz_axis": "along c"}, "Ir2": {"isomer_shift_mm_per_s": 1.45, "quadrupole_splitting_mm_per_s": -0.23}}, "mean_isomer_shift_mm_per_s": 0.74}, "ground_state": {"method": "r²SCAN", "program": "our DFT code", "energy_above_hull_meV_per_atom": 29, "magnetic_order_without_4f_moments": "none"}, "notes_on_the_results": {"notes": ["The parameters are for atoms at rest. Velocities are for the γ ray of 73 keV. The splitting has the sign of eQVzz, for the ground level's tabulated quadrupole moment Q of +751 mb (Stone, IAEA, INDC(NDS)-0833, 2021). A site's number counts its element's sites in the structure's order.", "At Ir2, a coarser mesh of k-points changes the quadrupole splitting by 0.08 mm/s.", "So its gradient, in 10²¹ V/m², isn't given as a value: Vzz = −1.47 along c (towards a neighbouring Si) and η = 0.", "By Löwdin's projections in our DFT code, Ir1's d orbitals hold 8.10 electrons, and dxy + dx²−y² − (dxz + dyz)/2 − dz² is −0.20, with z along the axis of Vzz; Ir2's d orbitals hold 8.15 electrons, and dxy + dx²−y² − (dxz + dyz)/2 − dz² is −0.02, with z along the axis of Vzz. These counts move charge from anions to cations, so they compare only between sites with like neighbours, and to about 0.03 electron. A positive imbalance makes Vzz more positive, but uneven p orbitals, which aren't counted, often outweigh it.", "The isomer shift is against Ir metal, from the density at the nucleus by a straight line that is fitted to the measured shifts of 7 sites. So few sites make the known error itself unsure, and five of them are complex ions, which we calculated in salts of our own choice. Any hyperfine field from the 4f moments of Dy is left out.", "The remaining notes are on the crystal's structure and ground state.", "The crystal lies 29 meV per atom above another structure of this formula, one from the Materials Project in space group I4/mmm."]}, "run_times": {"this_property": ["Our DFT code, r²SCAN single point with electric field gradients (10 atoms, 2,352 k-points): 1.9 min on 4 vCPUs (Intel Xeon).", "Our DFT code, r²SCAN single point with electric field gradients on a coarser k-mesh as a check (10 atoms, 1,152 k-points): 35 s on 4 vCPUs (Intel Xeon).", "Our DFT code, r²SCAN single point (10 atoms, 576 k-points): 20 s on 4 vCPUs (AMD EPYC).", "Together these used 11 vCPU-minutes."]}}